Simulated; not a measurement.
{"formula": "Ta3NbS8", "space_group": "R-3m", "property": "Bader charges", "method": {"name": "r²SCAN+rVV10, with Bader's analysis of the density", "program": "our DFT code", "known_error": "In our tests on over 100 crystals, our DFT code's and VASP's mean charges of an element differed by 0.01 e in the median, and by about 0.3 e at most, in perchlorates, where our DFT code's match a calculation with all the electrons."}, "notes": ["A Bader charge is not an oxidation state: in a salt it's usually smaller, and in an alloy it also counts how the atoms share the space.", "Our own script averages the atoms' charges, and gives any maximum of the density on a bond between two like atoms of a non-metal or metalloid to those atoms.", "Electrons between the atoms, as in an electride, count as an atom's unless the density has a maximum there.", "The values leave out spin–orbit coupling."], "structure": {"cell": {"a": 6.734, "c": 18.275}, "sites": [["Ta", "9d", 0.5, 0, 0.5], ["Nb", "3b", 0, 0, 0.5], ["S", "6c", 0, 0, 0.2498], ["S", "18h", 0.1654, 0.8346, 0.0833]], "relaxed_in": "r²SCAN+rVV10", "starting_structure": "a calculated one from the Alexandria database"}, "values": {"mean_charges_e": {"Ta": 1.98, "Nb": 1.8, "S": -0.97}, "mean_basin_volumes_Å3": {"Ta": 12.1, "Nb": 12.2, "S": 23.9}}, "ground_state": {"method": "r²SCAN+rVV10", "program": "our DFT code", "energy_above_hull_meV_per_atom": 31, "magnetic_order": "none"}, "notes_on_the_results": {"notes": ["The remaining notes are on the crystal's structure and ground state.", "The crystal's relaxation began in space group C2/m with 12 atoms in the primitive cell, and ended within 0.03 Å of the higher symmetry of space group R-3m."]}, "run_times": {"this_property": ["Our DFT code, r²SCAN+rVV10 single point with Bader charges (12 atoms, 384 k-points): 21 s on 16 vCPUs (AMD EPYC)."]}}